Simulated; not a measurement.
{"formula": "EuB4O7", "space_group": "Pmn2_1", "property": "surface energy and band edges", "of": {"face": "(1 0 0)", "termination": "half a plane of EuO, with B at 1.30 Å beneath it as cut"}, "method": {"name": "r²SCAN on a slab, with HSE06 for the band edges that are marked so", "program": "dft"}, "notes": ["The cut leaves half of one plane on each side, and a face that ends in a whole plane can have very different values.", "The cut breaks 32.0 Eu–O (2.54 to 3.06 Å) and 5.3 B–O (1.45 Å) bonds per nm², besides 5.3 Eu–O (3.21 Å) contacts, for the two new faces together.", "The slab is bare and stoichiometric. A learned potential (PET-OMat) chose its cut and starting positions, from which r²SCAN relaxed it, with its middle held.", "The remaining notes are on the crystal's structure and ground state.", "r²SCAN can make the volume of a compound of divalent Eu 5% too small.", "r²SCAN puts europium's filled 4f states too high, so the real gap may be much wider than r²SCAN's.", "r²SCAN can choose the wrong magnetic order, or give one to a crystal that really has none."], "caution": "Some of these results are doubtful; see the notes after them.", "values": {"surface_energy_J_per_m2": null, "ionisation_energy_eV": null, "electron_affinity_eV": null}, "structure": {"cell": {"a": 10.723, "b": 4.43, "c": 4.237}, "sites": [["Eu", "2a", 0, 0.2101, 0], ["B", "4b", 0.1216, 0.6739, 0.4721], ["B", "4b", 0.2489, 0.822, 0.9969], ["O", "2a", 0, 0.7723, 0.5786], ["O", "4b", 0.1355, 0.7264, 0.1361], ["O", "4b", 0.1415, 0.3572, 0.544], ["O", "4b", 0.2222, 0.8681, 0.64]], "relaxed_in": "r²SCAN", "starting_structure": "a measured one from the Crystallography Open Database", "slab": {"atoms": 96, "thickness_A": 21.4, "surface_cell": {"a": 4.24, "b": 8.86, "gamma": 90.0}}}, "ground_state": {"method": "r²SCAN", "program": "dft", "energy_above_hull_meV_per_atom": 0, "magnetic_order": "ferromagnetic", "kind_of_order_is_decided_in_this_method": false}, "notes_on_the_results": {"notes": ["Those differ slightly, which adds to the error of any difference between the runs, and can by itself fail a check.", "The slab, or the cell that it's set against, may not have kept the crystal's state of spins and orbitals, since the slab has under a quarter of that cell's gap. So its figures are unreliable, and none is given as a value.", "The remaining notes are on the crystal's structure and ground state.", "Going by its formulas, the lowest mixture of competing phases holds more trivalent Eu than the crystal does. r²SCAN binds that ion too weakly, and so puts the crystal too low against that mixture.", "The magnetic order is undecided, since the lowest states are too close to rank with confidence.", "The gap depends on the order: in r²SCAN and on the same k-points, another state, with opposed spins and no net moment, has a gap that is 0.21 eV wider."], "on_the_method": {"known_error": "None applies, since it gives no value."}}, "run_times": {"this_property": ["The learned potential PET-OMat, first guess at the structure, which DFT may not use (24 atoms): 9 s on 4 vCPUs (Intel Xeon).", "The learned potential PET-OMat, screening and relaxations of candidate slabs, 4 runs: from 1.9 min (at most 96 atoms, 1 face) to 11 min (at most 96 atoms, 12 faces) on 16 vCPUs (AMD EPYC), summing to 19 min.", "r²SCAN relaxation in a fixed cell, 7 runs (spin-polarised, cell with vacuum): from 47 s (48 atoms, 8 k-points, 6 steps) to 7.6 min (96 atoms, 45 k-points, 7 steps) on 16 vCPUs (AMD EPYC), summing to 19 min.", "r²SCAN single point, 13 runs (spin-polarised): from 17 s (24 atoms, 168 k-points) to 9.8 min (96 atoms, 91 k-points, cell with vacuum) on 16 vCPUs (AMD EPYC), summing to 26 min.", "r²SCAN single point (24 atoms, 75 k-points, spin-polarised): 30 s on 4 vCPUs (AMD EPYC).", "r²SCAN single point with band energies, 3 runs (spin-polarised, cell with vacuum): from 5.5 min (120 atoms, 21 k-points, bands at 21 k-points) to 13 min (96 atoms, 91 k-points, bands at 35 k-points) on 16 vCPUs, summing to 30 min.", "r²SCAN single point with band energies (24 atoms, 36 k-points, bands at 1 k-point, spin-polarised): 27 s on 4 vCPUs (AMD EPYC).", "HSE06 single point, 5 runs (spin-polarised): from 36 s (24 atoms, 36 k-points) to 6.1 min (72 atoms, 8 k-points, cell with vacuum) on 16 vCPUs (AMD EPYC), summing to 17 min.", "r²SCAN single point, 5 runs (spin-polarised, cell with vacuum): from 39 s (24 atoms, 25 k-points) to 24 min (48 atoms, 169 k-points) on 16 vCPUs (AMD EPYC), summing to 59 min.", "r²SCAN relaxation in a fixed cell, 3 runs (spin-polarised, cell with vacuum): from 4.0 min (24 atoms, 81 k-points, 3 steps) to 20 min (48 atoms, 81 k-points, 6 steps) on 16 vCPUs (AMD EPYC), summing to 28 min.", "r²SCAN single point with band energies (48 atoms, 169 k-points, bands at 56 k-points, spin-polarised, cell with vacuum): 25 min on 16 vCPUs (AMD EPYC).", "Together these used 59 vCPU-hours.", "These runs were for 4 cuts of its faces together."]}}